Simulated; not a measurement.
{"formula": "Pr4N2Te3", "space_group": "Pnma", "property": "effective masses", "method": {"name": "r²SCAN+rVV10 without spin–orbit coupling or phonons, as the bare bands' conductivity masses, averaged over each edge's carriers at 300 K", "program": "Our DFT code and BoltzTraP2 26.3.1", "known_error": "We have no test with 4f electrons in the core, and in our tests against HSE06 with spin–orbit coupling, r²SCAN's mean masses were 8% off for the electrons of 12 semiconductors and 13% off for the holes of nine, which were mostly too light."}, "notes": ["A carrier's mass is the harmonic mean over directions.", "The distance to the next band is the least at one k-point, among the states within 0.1 eV of the edge.", "Spin–orbit coupling on its heavy atoms can change the masses markedly.", "Real 4f levels, which are left out, can lie within the gap, and then take the place of a band edge.", "Coordinates of k are in the reciprocal axes of the conventional cell.", "The remaining notes are on the crystal's structure and ground state.", "Pr is calculated as trivalent, with its 4f electrons held in the core, so their moment and levels are left out. Its PAW file is pslibrary's, regenerated with an added f projector that was set by agreement with VASP.", "Without spin–orbit coupling, a narrow gap in r²SCAN+rVV10 of a compound of Sb, Te, Hg or Tl can be too wide as well as too narrow.", "The ground state's values with spin–orbit coupling are our DFT code's without it, plus the changes that VASP finds in r²SCAN, since our DFT code can't add it with our PAW files that hold 4f electrons in the core."], "caution": "The crystal's structure or ground state is in some doubt; see the notes after the results.", "values": {"electron_mass_mₑ": 0.89, "electron_masses_by_direction_mₑ": {"along a": 0.78, "along b": 0.92, "along c": 1.0}, "electron_density_of_states_mass_mₑ": 1.4, "effective_density_of_conduction_states_at_300_K_per_cm3": 4e+19, "conduction_bottom_at": "near k = (0.33, 0, 0)", "distance_to_the_next_conduction_band_eV": 0.0, "hole_mass_mₑ": 0.57, "hole_masses_by_direction_mₑ": {"along a": 0.23, "along c": 2.1, "along b": 3.0}, "hole_density_of_states_mass_mₑ": 1.1, "effective_density_of_valence_states_at_300_K_per_cm3": 2.9e+19, "valence_top_at": "Γ", "distance_to_the_next_valence_band_eV": 0.0}, "structure": {"cell": {"a": 7.423, "b": 11.815, "c": 11.445}, "sites": [["Pr", "4c", 0.0918, 0.25, 0.1602], ["Pr", "4c", 0.2263, 0.25, 0.5304], ["Pr", "8d", 0.147, 0.0502, 0.8898], ["N", "8d", 0.0534, 0.622, 0.9669], ["Te", "4c", 0.4175, 0.25, 0.7732], ["Te", "8d", 0.0661, 0.5788, 0.6354]], "relaxed_in": "r²SCAN+rVV10", "starting_structure": "a calculated one from the Materials Project"}, "ground_state": {"method": "r²SCAN+rVV10", "program": "our DFT code", "energy_above_hull_meV_per_atom": 0, "magnetic_order_without_4f_moments": "none"}, "notes_on_the_results": {"notes": ["The remaining notes are on the crystal's structure and ground state.", "Learned potentials relaxed some other structures of this formula and put them higher, and DFT didn't calculate them, so one may still be lower."]}, "run_times": {"this_property": ["Our DFT code, r²SCAN+rVV10 single point with band energies, 6 runs (36 atoms, 24 k-points): from 29 s (bands at 16 k-points) to 2.9 min (bands at 320 k-points) on 16 vCPUs (AMD EPYC), summing to 11 min.", "BoltzTraP2, band interpolation and Boltzmann transport (36 atoms, 7 bands, 584 irreducible k-points): 6 s on 4 vCPUs (AMD EPYC).", "Together these used 3.0 vCPU-hours."]}}